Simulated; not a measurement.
{"formula": "Cu2PdCl4", "space_group": "I4/m", "property": "effective masses", "method": {"name": "r²SCAN without spin–orbit coupling or phonons, as the bare bands' conductivity masses, averaged over each edge's carriers at 300 K", "program": "The DFT code and BoltzTraP2 26.3.1"}, "notes": ["A carrier's mass is the harmonic mean over directions.", "The distance to the next band is the least at one k-point, among the states within 0.1 eV of the edge.", "Coordinates of k are in the reciprocal axes of the conventional cell.", "The remaining notes are on the crystal's structure and ground state.", "r²SCAN binds monovalent Cu in halides too weakly against divalent Cu and the metal, by 0.3 to 0.5 eV for each Cu atom in our tests against measurement. So it makes the real CuCl, CuBr and CuI unstable, and halides with less Cu too stable.", "r²SCAN puts Cu's and Ag's filled d levels too high, so such a compound's gap is typically 1 to 2 eV too narrow, and can close."], "caution": "Some of these results are doubtful; see the notes after them.", "structure": {"cell": {"a": 7.164, "c": 6.201}, "sites": [["Cu", "4d", 0, 0.5, 0.25], ["Pd", "2a", 0, 0, 0], ["Cl", "8h", 0.1325, 0.3003, 0]], "relaxed_in": "r²SCAN", "starting_structure": "a calculated one from the Alexandria database"}, "values": {"electron_mass_mₑ": 4.2, "electron_masses_by_direction_mₑ": {"in the ab plane": 3.8, "along c": 5.1}, "electron_density_of_states_mass_mₑ": 4.1, "effective_density_of_conduction_states_at_300_K_per_cm3": 2.1e+20, "conduction_bottom_at": "zone-boundary point k = (1, 0, 0)", "distance_to_the_next_conduction_band_eV": 4.08, "hole_mass_mₑ": 7.0, "hole_masses_by_direction_mₑ": {"in the ab plane": 6.7, "along c": 7.6}, "hole_density_of_states_mass_mₑ": 13, "effective_density_of_valence_states_at_300_K_per_cm3": 1.2e+21, "valence_top_at": "zone-boundary point k = (0.5, 0.5, 0)", "distance_to_the_next_valence_band_eV": 0.0}, "ground_state": {"method": "r²SCAN", "program": "dft", "energy_above_hull_meV_per_atom": 38, "magnetic_order": "none"}, "notes_on_the_results": {"notes": ["HSE06 puts the valence top near k = (0.5, 0.49, 0.29), so the holes' masses may differ from these.", "The gap of these bands, 0.72 eV, is well under HSE06's with spin–orbit coupling, 1.92, so their edges may be other states than the real ones, or have other shapes."], "on_the_method": {"known_error": "We have no test on bands as narrow as its electrons' and holes', whose masses depend strongly on the functional, and whose real carriers often hop as small polarons."}}, "run_times": {"this_property": ["r²SCAN single point with band energies, 2 runs (7 atoms, 144 k-points): 9 s (bands at 52 k-points) and 11 s (bands at 141 k-points) on 4 vCPUs (Intel Xeon).", "r²SCAN single point with band energies, 3 runs (7 atoms, 144 k-points): from 9 s to 11 s (both of those: bands at 320 k-points) on 16 vCPUs (Intel Xeon), summing to 31 s.", "BoltzTraP2, band interpolation and Boltzmann transport (7 atoms, 7 bands, 447 irreducible k-points): 6 s on 4 vCPUs (AMD EPYC).", "Together these used 10 vCPU-minutes."]}}